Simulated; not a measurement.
{"formula": "Ba2Ag4Sn5", "space_group": "Immm", "property": "Bader charges", "method": {"name": "r²SCAN, with Bader's analysis of the density", "program": "our DFT code", "known_error": "In our tests on over 100 crystals, our DFT code's and VASP's mean charges of an element differed by 0.01 e in the median, and by about 0.3 e at most, in perchlorates, where our DFT code's match a calculation with all the electrons."}, "notes": ["A Bader charge is not an oxidation state: in a salt it's usually smaller, and in an alloy it also counts how the atoms share the space.", "Our own script averages the atoms' charges, and gives any maximum of the density on a bond between two like atoms of a non-metal or metalloid to those atoms.", "Electrons between the atoms, as in an electride, count as an atom's unless the density has a maximum there.", "The values leave out spin–orbit coupling."], "structure": {"cell": {"a": 6.388, "b": 9.318, "c": 10.004}, "sites": [["Ba", "4g", 0, 0.2328, 0], ["Ag", "8l", 0, 0.2427, 0.3504], ["Sn", "2b", 0, 0.5, 0.5], ["Sn", "8m", 0.2484, 0, 0.2781]], "relaxed_in": "r²SCAN", "starting_structure": "a calculated one from the Alexandria database"}, "values": {"mean_charges_e": {"Ba": 1.24, "Ag": -0.34, "Sn": -0.23}, "mean_basin_volumes_Å3": {"Ba": 27.8, "Ag": 23.3, "Sn": 29.8}}, "ground_state": {"method": "r²SCAN", "program": "our DFT code", "energy_above_hull_meV_per_atom": 117, "magnetic_order": "none"}, "run_times": {"this_property": ["Our DFT code, r²SCAN single point with Bader charges (11 atoms, 288 k-points): 61 s on 4 vCPUs (Intel Xeon)."]}}